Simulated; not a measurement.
{"formula": "VZn", "space_group": "P2_1/m", "property": "electric field gradients and quadrupole couplings", "method": {"name": "r²SCAN", "program": "dft", "known_error": "In our tests on 74 crystals, none a known magnet or with a U, 83 quadrupole couplings lay typically 10% from the measured ones, but small ones can be far off, and in four salts with nearly degenerate d orbitals Fe's Mössbauer splittings were mostly 1.6 to 3 times too large."}, "notes": ["The gradients are for atoms at rest. Vzz is the tensor's principal value of largest size. A coupling is the size of eQVzz/h, for the isotope's tabulated quadrupole moment Q (Stone, IAEA, INDC(NDS)-0833, 2021). A site's number counts its element's sites in the structure's order.", "The gradients are those of the magnetic state, whose order, uneven filling of the orbitals or slight distortion can give a site a gradient or an asymmetry that the structure's symmetry forbids. Where it makes a site's atoms differ, the largest is given. An NQR line leaves out the hyperfine field of that order, which would split it.", "The remaining notes are on the crystal's structure and ground state.", "r²SCAN can give a metal moments that are too large, or that the real one lacks, and can choose the wrong order."], "caution": "Some of these results are doubtful; see the notes after them.", "values": {"sites": {"V1": {"Vzz_1e21_V_per_m2": 1.68, "asymmetry": 0.32, "Vzz_axis": "towards a neighbouring Zn", "isotope": "51V", "quadrupole_coupling_size_MHz": 2.12, "highest_NQR_line_MHz": 0.449}, "V2": {"Vzz_1e21_V_per_m2": 4.82, "asymmetry": 0.13, "Vzz_axis": "at 62° to its shortest bond (to V)", "isotope": "51V", "quadrupole_coupling_size_MHz": 6.06, "highest_NQR_line_MHz": 1.3}, "V3": {"Vzz_1e21_V_per_m2": -0.9, "asymmetry": 0.47, "Vzz_axis": "at 71° to its shortest bond (to V)", "isotope": "51V", "quadrupole_coupling_size_MHz": 1.13, "highest_NQR_line_MHz": 0.237}, "Zn1": {"Vzz_1e21_V_per_m2": -3.01, "asymmetry": 0.95, "isotope": "67Zn", "quadrupole_coupling_size_MHz": 8.87, "highest_NQR_line_MHz": 2.36}, "Zn2": {"Vzz_1e21_V_per_m2": -3.33, "asymmetry": 0.44, "isotope": "67Zn", "quadrupole_coupling_size_MHz": 9.81, "highest_NQR_line_MHz": 2.84}, "Zn3": {"Vzz_1e21_V_per_m2": -3.66, "asymmetry": 0.75, "isotope": "67Zn", "quadrupole_coupling_size_MHz": 10.8, "highest_NQR_line_MHz": 2.98}}}, "structure": {"cell": {"a": 5.294, "b": 4.278, "c": 7.655, "beta": 107.08}, "sites": [["V", "2e", 0.0366, 0.25, 0.4177], ["V", "2e", 0.5425, 0.25, 0.4383], ["V", "2e", 0.8789, 0.25, 0.7425], ["Zn", "2e", 0.231, 0.25, 0.0946], ["Zn", "2e", 0.3776, 0.25, 0.7489], ["Zn", "2e", 0.7336, 0.25, 0.0811]], "relaxed_in": "r²SCAN", "starting_structure": "a calculated one from the Open Quantum Materials Database"}, "ground_state": {"method": "r²SCAN", "program": "dft", "energy_above_hull_meV_per_atom": 71, "magnetic_order": "antiferromagnetic"}, "notes_on_the_results": {"notes": ["By Löwdin's projections, V1's d orbitals hold 4.11 electrons, and dxy + dx²−y² − (dxz + dyz)/2 − dz² is +0.09, with z along the axis of Vzz; V2's d orbitals hold 4.13 electrons, and dxy + dx²−y² − (dxz + dyz)/2 − dz² is +0.15, with z along the axis of Vzz; V3's d orbitals hold 4.17 electrons, and dxy + dx²−y² − (dxz + dyz)/2 − dz² is +0.02, with z along the axis of Vzz. These counts move charge from anions to cations, so they compare only between sites with like neighbours, and to about 0.03 electron. A positive imbalance makes Vzz more positive, but uneven p orbitals, which aren't counted, often outweigh it.", "At Zn1, Zn2 and Zn3, a coarser mesh of k-points may change the gradient by up to a quarter, or by 0.04 × 10²¹ V/m² where it is small.", "Where the asymmetry is near 1, Vzz's sign and axis say little.", "The remaining notes are on the crystal's structure and ground state.", "Another structure of this formula, one from Alexandria in space group Cmme, lies 49 meV per atom below the crystal."]}, "run_times": {"this_property": ["r²SCAN single point with electric field gradients, 2 runs (24 atoms, spin-polarised): 65 s (280 k-points) and 1.7 min (576 k-points) on 16 vCPUs (AMD EPYC).", "r²SCAN single point (24 atoms, 288 k-points, spin-polarised): 83 s on 16 vCPUs (AMD EPYC).", "Together these used 67 vCPU-minutes."]}}